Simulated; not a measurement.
{"formula": "Sc3AuGa2", "space_group": "P4/mmm", "property": "orbital make-up of the electronic states", "method": {"name": "r²SCAN, with Löwdin's projections of the states", "program": "our DFT code", "known_error": "In our tests on 61 crystals, our DFT code and VASP agreed within 0.05 eV on a centre and 1 point on a share nine times in ten, but another choice of orbitals often changes a share by 10 to 60% of itself, and typically moves a centre by 0.1 eV, or by 0.3 for an early metal's d and 0.7 for a metal's p."}, "notes": ["Our DFT code projects the states on free atoms' orbitals, made orthogonal by Löwdin's method, and our own script averages over energy, so counts and shares are approximate.", "A shell's centre is the mean energy of the middle 80% of its filled states, over all its element's atoms, and its marks are the means around their 10% and 90% points. Its count includes its share of the bonds, so a formally empty shell has one too.", "Energies are from the Fermi level, and states are counted down to −12 eV, or −17 for Sc 3d, Ga 4s and Ga 4p. A shell may have gaps between its marks, so its centre is a mean and needn't be a level. Weight in a distant band can pull a mark far out, and the centre too.", "Densities of states are of both spins, and are converged to about 5%, except beside narrow peaks and in dips. Those at the Fermi level are averaged over about 0.1 eV, so beside a steep edge they take in its tail.", "The rest of the states lies in shells that aren't named, such as most elements' outer s, or in no orbital, as between the atoms. Most metals' empty p shells aren't projected on, so their neighbours' counts and shares take in part of that weight.", "The d shell of Sc is wide enough to take in part of the neighbours' states, so its weight in the filled states and at the Fermi level can be too high.", "These states are calculated without spin–orbit coupling, which would split Au 5d."], "values": {"filled_shells": {"Sc 3d": {"electrons_per_atom": 1.9, "centre_eV": -2.25, "lower_mark_eV": -6.0, "upper_mark_eV": -0.3}, "Au 5d": {"electrons_per_atom": 9.6, "centre_eV": -5.3, "lower_mark_eV": -6.0, "upper_mark_eV": -4.3}, "Ga 4s": {"electrons_per_atom": 1.3, "centre_eV": -6.81, "lower_mark_eV": -8.6, "upper_mark_eV": -3.4}, "Ga 4p": {"electrons_per_atom": 2.5, "centre_eV": -2.75, "lower_mark_eV": -6.4, "upper_mark_eV": -0.9}}, "states_at_the_fermi_level_per_eV_per_atom": 0.57, "mean_states_per_eV_per_atom_in_ranges_from_the_fermi_level": {"−1.5 to 0 eV": 0.48, "−0.3 to 0 eV": 0.42, "0 to 0.3 eV": 0.86, "0 to 1.5 eV": 1.16}, "shares_at_the_fermi_level_percent": {"Sc 3d": 71, "Ga 4p": 13, "Au 5d": 4, "Ga 4s": 2, "the rest": 10}, "states_at_the_fermi_level_per_eV_per_atom_of_its_element": {"Sc 3d": 0.81, "Au 5d": 0.14, "Ga 4s": 0.033, "Ga 4p": 0.22}}, "structure": {"cell": {"a": 3.389, "c": 9.904}, "sites": [["Sc", "1a", 0, 0, 0], ["Sc", "2g", 0, 0, 0.3314], ["Au", "1d", 0.5, 0.5, 0.5], ["Ga", "2h", 0.5, 0.5, 0.1643]], "relaxed_in": "r²SCAN", "starting_structure": "a calculated one from the Alexandria database"}, "ground_state": {"method": "r²SCAN", "program": "our DFT code", "energy_above_hull_meV_per_atom": 36, "magnetic_order": "none"}, "notes_on_the_results": {"notes": ["Within 1.5 eV of the Fermi level the density of states, per eV and atom and averaged over about 0.1 eV, is highest (1.57) at +1.20 eV. Within 1.5 eV of the Fermi level it is lowest (0.38) at −0.25 eV."]}, "run_times": {"this_property": ["Our DFT code, r²SCAN single point with density of states (6 atoms, 484 k-points, 2,527-point k-mesh for the density of states): 26 s on 4 vCPUs (AMD EPYC)."]}}